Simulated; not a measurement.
{"formula": "InGa3O6", "space_group": "P-1", "property": "Seebeck coefficient against doping and temperature", "of": {"carriers": "electrons"}, "method": {"name": "Boltzmann equation at a constant relaxation time, on r²SCAN's bands with spin–orbit coupling", "program": "The DFT code and BoltzTraP2 26.3.1"}, "notes": ["BoltzTraP2 interpolated the bands from 435 k-points that symmetry leaves distinct, and misses further points near the edges by about 3 meV.", "Each mass is that of one parabolic band with as many electrons and the same conductivity or Seebeck coefficient.", "The values without an axis are for grains of all orientations side by side. In so low a symmetry the axes are the conductivity's principal ones, which are found anew at each doping and temperature.", "While one sign of carrier conducts, the coefficient depends on how the relaxation time changes with energy, and not on its length. The second set of values has scattering in proportion to the density of states, which in doped crystals missed measurements by more, nearly always falling short, and sometimes had the wrong sign.", "The highest power factor is sought among the dopings of 10¹⁷ to 10²¹ per cm³ that give the coefficient the carriers' own sign, and leave the Fermi level within 0.5 eV of the gap.", "Doping only moves the Fermi level in the static crystal's bands, which is crude at 10²¹ per cm³. Phonon drag and polarons are left out, and whether the crystal can be so doped or so heated isn't calculated.", "The remaining notes are on the crystal's structure and ground state.", "The gap in r²SCAN is typically 20 to 30% too narrow, by our tests."], "caution": "Some of these results are doubtful; see the notes after them.", "structure": {"cell": {"a": 6.289, "b": 6.498, "c": 6.677, "alpha": 72, "beta": 61.95, "gamma": 75.79}, "sites": [["In", "2i", 0.0768, 0.3118, 0.195], ["Ga", "2i", 0.1081, 0.1729, 0.7089], ["Ga", "2i", 0.4052, 0.8117, 0.2941], ["Ga", "2i", 0.4222, 0.6883, 0.8169], ["O", "2i", 0.0628, 0.6664, 0.0614], ["O", "2i", 0.1295, 0.9665, 0.2635], ["O", "2i", 0.2392, 0.3233, 0.4042], ["O", "2i", 0.3013, 0.6778, 0.6035], ["O", "2i", 0.3683, 0.0101, 0.7688], ["O", "2i", 0.4555, 0.3527, 0.9321]], "relaxed_in": "r²SCAN", "starting_structure": "an ordered model of a disordered alloy, made by putting other elements into a structure from the Materials Project or the Crystallography Open Database and relaxing it with the learned potential PET-OMat"}, "values": {"net_doping_per_cm3": [1e+18, 1e+19, 1e+20, 1e+21], "seebeck_coefficient_microvolt_per_K": {"300 K": [-315, -137, -36, null], "600 K": [-405, -215, -71, null], "900 K": [-459, -265, -103, null]}, "seebeck_coefficient_with_scattering_by_density_of_states_microvolt_per_K": {"300 K": [-267, -100, -19, null], "600 K": [-355, -169, -41, null], "900 K": [-407, -215, -63, null]}, "seebeck_coefficient_by_axis_microvolt_per_K": {"best conducting": {"300 K": [-315, -137, -37, null], "600 K": [-405, -215, -72, null], "900 K": [-460, -266, -104, null]}, "second": {"300 K": [-316, -138, -36, null], "600 K": [-406, -215, -71, null], "900 K": [-460, -265, -103, null]}, "third": {"300 K": [-315, -137, -36, null], "600 K": [-405, -214, -71, null], "900 K": [-459, -265, -102, null]}}, "conductivity_over_relaxation_time_1e18_per_ohm_m_s": {"300 K": [0.11, 1.1, 9.7, null], "600 K": [0.11, 1.1, 9.5, null], "900 K": [0.1, 1.0, 9.4, null]}, "conductivity_over_relaxation_time_by_axis_1e18_per_ohm_m_s": {"best conducting": {"300 K": [0.11, 1.1, 9.8, null], "600 K": [0.11, 1.1, 9.7, null], "900 K": [0.1, 1.0, 9.5, null]}, "second": {"300 K": [0.11, 1.1, 9.7, null], "600 K": [0.11, 1.1, 9.6, null], "900 K": [0.1, 1.0, 9.4, null]}, "third": {"300 K": [0.11, 1.1, 9.5, null], "600 K": [0.1, 1.0, 9.3, null], "900 K": [0.1, 1.0, 9.1, null]}}, "fermi_level_above_the_conduction_band_bottom_eV": {"300 K": [-0.03, 0.06, 0.29, null], "600 K": [-0.11, 0.02, 0.28, null], "900 K": [-0.22, -0.03, 0.27, null]}, "conductivity_mass_in_electron_masses": {"300 K": [0.25, 0.26, 0.29, null], "600 K": [0.26, 0.27, 0.3, null], "900 K": [0.27, 0.28, 0.3, null]}, "seebeck_mass_in_electron_masses": {"300 K": [0.25, 0.25, 0.26, null], "600 K": [0.25, 0.25, 0.26, null], "900 K": [0.26, 0.26, 0.27, null]}, "highest_power_factor_over_relaxation_time_1e10_W_per_m_K2_s": {"300 K": 2.0, "600 K": 5.7, "900 K": 10}, "doping_at_that_power_factor_per_cm3": {"300 K": 1e+19, "600 K": 3e+19, "900 K": 6e+19}, "seebeck_coefficient_at_that_power_factor_microvolt_per_K": {"300 K": -135, "600 K": -135, "900 K": -134}, "gap_of_these_bands_eV": 2.64}, "ground_state": {"method": "r²SCAN", "program": "dft", "energy_above_hull_meV_per_atom": 12, "magnetic_order": "none"}, "notes_on_the_results": {"notes": ["The bands have a gap of 2.64 eV, against a gap of 2.64 eV without spin–orbit coupling.", "Within 0.3 eV of their bottom, the conduction bands have minima at Γ (one valley).", "A null Seebeck coefficient at one doping is where the Fermi level would lie over 0.5 eV beyond the gap, which wasn't calculated."], "on_the_method": {"known_error": "In our only tests with gaps over 1 eV in r²SCAN, on three oxides and TiCoSb, whose gaps reach 2.2 eV, it fell short of all 14 measured coefficients, typically by a third."}}, "run_times": {"this_property": ["r²SCAN+SOC single point with band energies, 4 runs (20 atoms, 48 k-points): from 26 s (bands at 80 k-points) to 58 s (bands at 151 k-points) on 16 vCPUs (AMD EPYC), summing to 2.9 min.", "BoltzTraP2, band interpolation and Boltzmann transport (20 atoms, 13 bands, 435 irreducible k-points): 11 s on 4 vCPUs (AMD EPYC).", "BoltzTraP2, band interpolation and search for valleys (20 atoms, 13 bands, 435 irreducible k-points): 6 s on 4 vCPUs (AMD EPYC).", "Together these used 47 vCPU-minutes."]}}